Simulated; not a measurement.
{"formula": "Li3GaF6", "space_group": "Pna2_1", "property": "spontaneous polarisation and its reversal", "method": {"name": "r²SCAN, by the Berry phase along a path from a relaxed non-polar structure, at 0 K", "program": "The DFT code, with our own scripts for that structure, the path, the branch and the barrier", "known_error": "In our tests on 22 ferroelectric phases, the polarisation at 0 K was typically 28% from the one measured at finite temperature and usually too high, by half or more in all five with barriers under 5 meV per atom. At worst it was 6.6 times the measured one in SrBi₂Ta₂O₉ and 3.5 times in Sn₂P₂S₆, or 1.9 and 2.3 times other published values, which we took up only after seeing those misses. No measurement tests the barrier or the field."}, "notes": ["The reference was relaxed with its symmetry held, and is given with its own axes, origin and order of sites.", "The reference is the top of the path. Another route could be easier.", "Of six far references that were found, DFT was given only the one that a learned potential, PET-OMat, chose after relaxing each itself. No value here is the potential's.", "References were sought only in the crystal's primitive cell. An antipolar order that needs a larger cell wasn't tried, and could lie far lower, even below the crystal.", "The remaining notes are on the crystal's structure and ground state.", "The gap of a halide in r²SCAN is typically 25 to 35% too narrow, by our tests."], "caution": "Some of these results are doubtful; see the notes after them.", "values": {"spontaneous_polarisation_μC_per_cm2": 0, "switching_barrier_upper_bound_meV_per_atom": 12.7, "polar_well_depth_upper_bound_meV_per_atom": 12.7, "ideal_switching_field_upper_bound_MV_per_cm": null, "reference_band_gap_eV": 7.65, "reference_energy_above_the_crystal_meV_per_atom": 12.7, "reference_structure": {"space_group": "P2/c", "cell": {"a": 4.953, "b": 8.297, "c": 9.683, "beta": 92.61}, "sites": [["Li", "2a", 0, 0, 0], ["Li", "2e", 0, 0.2095, 0.25], ["Li", "2e", 0, 0.7904, 0.25], ["Li", "2f", 0.5, 0.6095, 0.25], ["Li", "4g", 0.4925, 0.2984, 0.0212], ["Ga", "2c", 0, 0.5, 0], ["Ga", "2f", 0.5, 0.9885, 0.25], ["F", "4g", 0.1512, 0.3294, 0.3995], ["F", "4g", 0.1765, 0.3502, 0.8819], ["F", "4g", 0.1874, 0.0115, 0.8508], ["F", "4g", 0.3224, 0.1408, 0.1329], ["F", "4g", 0.3223, 0.4902, 0.1102], ["F", "4g", 0.3359, 0.1792, 0.6409]]}}, "structure": {"cell": {"a": 9.508, "b": 8.342, "c": 4.947}, "sites": [["Li", "4a", 0.1031, 0.0501, 0], ["Li", "4a", 0.1249, 0.6405, 0.4899], ["Li", "4a", 0.1478, 0.4495, 0.9952], ["Ga", "4a", 0.1288, 0.2593, 0.4968], ["F", "4a", 0.0108, 0.4159, 0.6705], ["F", "4a", 0.0231, 0.2556, 0.1734], ["F", "4a", 0.0237, 0.0937, 0.6518], ["F", "4a", 0.2285, 0.4381, 0.3517], ["F", "4a", 0.2399, 0.2664, 0.8118], ["F", "4a", 0.2491, 0.112, 0.3167]], "relaxed_in": "r²SCAN", "starting_structure": "a calculated one from the Materials Cloud three-dimensional crystals database, as copied in the data set Massive Atomic Diversity"}, "ground_state": {"method": "r²SCAN", "program": "dft", "energy_above_hull_meV_per_atom": 0, "magnetic_order": "none"}, "notes_on_the_results": {"notes": ["The polarisation is under 0.3 μC/cm², which the calculation doesn't resolve, and is given as 0. The polarisation is the change from the reference, a non-polar structure halfway to the reversed crystal, on the one branch that the Berry phase follows over 7 points of a path from there to the crystal, which are interpolated and not relaxed. It is the charge that this route carries, and one that moves other atoms, or turns whole molecules, can give another size or the opposite sign.", "No switching field is given, since the polarisation is under 1 μC/cm².", "The path has a gap at every point that was calculated.", "The search went on to far references, which take a large shear, or a shift of over 1.2 Å for some atom or 0.56 Å as a root mean square. Their paths' values are printed only for comparison, since a real crystal may well not switch by so long a route.", "A far one, in space group Pnma, lies 86.4 meV per atom above the crystal. Its unrelaxed path's barrier is 86.4 meV per atom, and it carries 0.0 μC/cm²."]}, "run_times": {"this_property": ["r²SCAN relaxation, 3 runs (40 atoms, 24 k-points): from 11 s (2 steps) to 20 s (9 steps) on 16 vCPUs (AMD EPYC), summing to 44 s.", "r²SCAN single point, 2 runs (40 atoms): 12 s (90 k-points) and 17 s (96 k-points) on 16 vCPUs (AMD EPYC).", "r²SCAN single point with band energies, 3 runs (40 atoms, 24 k-points): from 8 s (bands at 5 k-points) to 26 s (bands at 58 k-points) on 16 vCPUs (AMD EPYC), summing to 52 s.", "r²SCAN single point with band energies (40 atoms, 24 k-points, bands at 4 k-points): 21 s on 4 vCPUs (AMD EPYC).", "r²SCAN single point with Berry-phase polarisation, 11 runs (40 atoms, 45 k-points): 8 to 15 s each on 16 vCPUs (AMD EPYC), summing to 2.2 min.", "r²SCAN single point with Berry-phase polarisation, 6 runs (40 atoms, 45 k-points): 29 to 31 s each on 4 vCPUs (AMD EPYC), summing to 3.0 min.", "The learned potential PET-OMat, screening of polarisation-switching paths (40 atoms, 6 paths): 51 s on 4 vCPUs (Intel Xeon).", "Together these used 85 vCPU-minutes."]}}